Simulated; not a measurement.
{"formula": "Ba2ScBi2", "space_group": "Ibam", "property": "magnetic moments under pressure", "method": {"name": "r²SCAN+rVV10, from cells of slightly less and more volume with the shape and atoms relaxed, at 0 K", "program": "dft", "known_error": "In our tests of r²SCAN on three strongly magnetic metals, the net moment's fall with pressure was within 12% of the measured one in two of them, but three times too small in YFe₂, and in 29 crystals whose d ln m/d ln V was 1 or more, another meta-GGA found no magnetic order in half, and typically differed by a factor of two in the rest."}, "notes": ["The values leave out spin–orbit coupling.", "The remaining notes are on the crystal's structure and ground state.", "r²SCAN+rVV10 can give a metal moments that are too large, or that the real one lacks, and can choose the wrong order."], "caution": "The crystal's structure or ground state is in some doubt; see the notes after the results.", "structure": {"cell": {"a": 7.707, "b": 14.613, "c": 7.085}, "sites": [["Ba", "8j", 0.1814, 0.3553, 0], ["Sc", "4a", 0, 0, 0.25], ["Bi", "8j", 0.2203, 0.1131, 0]], "relaxed_in": "r²SCAN+rVV10", "starting_structure": "a calculated one from the Alexandria database"}, "values": {"log_moment_slope_with_log_volume": 1.05, "hydrostatic_bulk_modulus_GPa": 31.8}, "ground_state": {"method": "r²SCAN+rVV10", "program": "dft", "energy_above_hull_meV_per_atom": 38, "magnetic_order": "antiferromagnetic", "kind_of_order_is_decided_in_this_method": false}, "notes_on_the_results": {"notes": ["With 2% less and more volume (steps of 0.02 in ln V), and the shape and atoms relaxed, in the same magnetic order, the pressure changes by +0.66 and −0.61 GPa, which is a bulk modulus of 31.8 GPa. Each 1% of volume changes a by 0.45%, b by 0.31% and c by 0.24%.", "The integral of the spin density's size, which is 0.23 μB per atom, changes by −2.19% when squeezed and by +2.01% when stretched, so d ln m/d ln V is 1.05.", "The remaining notes are on the crystal's structure and ground state.", "The magnetic order is undecided, since the lowest states are too close to rank with confidence."]}, "run_times": {"this_property": ["r²SCAN+rVV10 relaxation in a fixed cell, 8 runs (20 atoms, 120 k-points, spin-polarised): from 72 s (2 steps) to 2.1 min (3 steps) on 16 vCPUs (Intel Xeon), summing to 13 min."]}}